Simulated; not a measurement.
{"formula": "Zr12AuIn3", "space_group": "P4/mmm", "property": "Bader charges", "method": {"name": "r²SCAN, with Bader's analysis of the density", "program": "our DFT code", "known_error": "In our tests on over 100 crystals, our DFT code's and VASP's mean charges of an element differed by 0.01 e in the median, and by about 0.3 e at most, in perchlorates, where our DFT code's match a calculation with all the electrons."}, "notes": ["Sites are numbered by element in the order of the structure's list, and are given only where an element's atoms differ by 0.05 e or more.", "A Bader charge is not an oxidation state: in a salt it's usually smaller, and in an alloy it also counts how the atoms share the space.", "Our own script averages the atoms' charges, and gives any maximum of the density on a bond between two like atoms of a non-metal or metalloid to those atoms.", "Electrons between the atoms, as in an electride, count as an atom's unless the density has a maximum there.", "The values leave out spin–orbit coupling."], "structure": {"cell": {"a": 4.438, "c": 17.796}, "sites": [["Zr", "1a", 0, 0, 0], ["Zr", "1b", 0, 0, 0.5], ["Zr", "2g", 0, 0, 0.2464], ["Zr", "4i", 0, 0.5, 0.1213], ["Zr", "4i", 0, 0.5, 0.3741], ["Au", "1c", 0.5, 0.5, 0], ["In", "1d", 0.5, 0.5, 0.5], ["In", "2h", 0.5, 0.5, 0.2466]], "relaxed_in": "r²SCAN", "starting_structure": "a calculated one from the Alexandria database"}, "values": {"mean_charges_e": {"Zr": 0.57, "Au": -2.29, "In": -1.5}, "charges_of_unlike_sites_e": {"Zr1": 0.68, "Zr2": 0.5, "Zr3": 0.53, "Zr4": 0.65, "Zr5": 0.48}, "mean_basin_volumes_Å3": {"Zr": 19.6, "Au": 29.9, "In": 28.4}}, "ground_state": {"method": "r²SCAN", "program": "our DFT code", "energy_above_hull_meV_per_atom": 28, "magnetic_order": "none"}, "run_times": {"this_property": ["Our DFT code, r²SCAN single point with Bader charges (16 atoms, 676 k-points): 23 s on 16 vCPUs (AMD EPYC)."]}}